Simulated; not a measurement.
{"formula": "Li6GeBr8", "space_group": "Fm-3m", "property": "relaxed structure and formation energy", "method": {"name": "r²SCAN", "program": "dft", "known_error": "On oxides and halides in our tests, it missed measured formation enthalpies by 0.07 eV per atom and volumes by 1% on average. Its competing phases and elements may have used any of our builds. Put on one zero, their energies agreed within 0.13 meV per atom in nine of ten, but about one magnetic run in fifty ended in another state."}, "notes": ["A learned potential took the relaxation's first steps, and DFT finished it. No distortion of lower symmetry was looked for, except any that an order of spins or orbitals brings, so the crystal may be unstable against one.", "The hull is built from a list of measured and predicted phases of these elements, in the same method. Most of those were relaxed by a learned potential and then loosely by DFT, which in a few left the potential's cell as it was.", "A label such as Br1 counts that element's sites, in the structure's order.", "The formation energy is relative to bcc Li, diamond Ge and solid Br₂.", "Our list of phases has no other structure of this formula, so none was compared.", "The gap of a halide in r²SCAN is typically 25 to 35% too narrow, by our tests."], "structure": {"cell": {"a": 11.068}, "sites": [["Li", "24d", 0, 0.25, 0.25], ["Ge", "4a", 0, 0, 0], ["Br", "8c", 0.25, 0.25, 0.25], ["Br", "24e", 0.2518, 0, 0]], "relaxed_in": "r²SCAN", "before_relaxation": {"source": "a calculated one from the Alexandria database", "space_group": "Fm-3m", "cell": {"a": 11.146}, "sites": [["Li", "24d", 0, 0.25, 0.25], ["Ge", "4a", 0, 0, 0], ["Br", "8c", 0.25, 0.25, 0.25], ["Br", "24e", 0.2515, 0, 0]]}}, "values": {"formation_energy_eV_per_atom": -1.494, "energy_above_hull_meV_per_atom": 18, "cohesive_energy_eV_per_atom": 3.09, "band_gap_eV": 3.41, "gap_is_direct": false, "least_direct_gap_eV": 3.67, "density_g_per_cm3": 3.69, "volume_Å3_per_atom": 22.6, "magnetic_order": "none", "dimensions_of_bonding": 3, "is_polar": false, "nearest_neighbours_Å": {"Li–Br": 2.77, "Ge–Br": 2.79}, "neighbours": {"Li": "6 Br at 2.77 Å [LiBr₆ octahedron]", "Ge": "6 Br at 2.79 Å [GeBr₆ octahedron]", "Br1": "6 Li at 2.77 Å", "Br2": "4 Li at 2.77 Å and 1 Ge at 2.79 Å"}, "shortest_distances_of_other_pairs_Å": {"Li–Li": 3.91, "Li–Ge": 3.91}, "lowest_mixture_of_other_formulas": [{"formula": "LiBr", "space_group": "P6_3mc", "share_of_atoms": 0.8, "formation_energy_eV_per_atom": -1.743, "structure_is_from": "the Materials Project"}, {"formula": "GeBr3", "space_group": "C2/m", "share_of_atoms": 0.178, "formation_energy_eV_per_atom": -0.666, "structure_is_by_analogy": true}, {"formula": "Ge", "share_of_atoms": 0.022}], "energy_above_that_mixture_meV_per_atom": 18}, "notes_on_the_results": {"notes": ["Through its 6 Br, Li shares edges with 8 Li and 2 Ge, and corners with 6 Li (Li–Br–Li 179 to 180°). Through its 6 Br, Ge shares edges with 12 Li.", "The LiBr in the mixture lies 7 meV per atom below its usual form, which is in space group Fm-3m (COD 9008664).", "No moments survive from a start with parallel spins.", "The band gap is indirect, from W to L. The least direct gap lies at L."]}, "run_times": {"relaxation_and_ground_state": ["The learned potential PET-MAD, first guess at the structure, which DFT may not use (15 atoms): 8 s on 4 vCPUs (Intel Xeon).", "r²SCAN single point, 2 runs (15 atoms): 5 s (3×3×3 k-mesh, spin-polarised) and 6 s (5×5×5 k-mesh) on 4 vCPUs (AMD EPYC).", "r²SCAN relaxation (15 atoms, 3×3×3 k-mesh, 5 steps): 9 s on 4 vCPUs (AMD EPYC).", "r²SCAN single point with band energies, 2 runs (15 atoms, 3×3×3 k-mesh): 5 s (bands at 13 k-points) and 7 s (bands at 22 k-points) on 4 vCPUs (AMD EPYC).", "Together these used 2.7 vCPU-minutes."]}}